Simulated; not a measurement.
{"material": "amorphous SiO₂/largely crystalline HfO₂ with an oxide layer of 75% Ti and 25% Dy", "family": "dipole layers between amorphous silica and largely crystalline hafnia", "design": {"dopant": "Dy", "codopant": "Ti", "share": 75}, "added_cations_1e14_per_cm2": {"Dy": 1.81, "Ti": 5.44}, "method": "Learned potentials made this structure. NEP89 quenched the two films, and PET-MAD relaxed them, and then, with every mass set to 25 u, melted the middle of the stack at 5000 K, held it at 3200 K for 4.5 ps, cooled it to 1400 K in 9 ps and then to 100 K, and relaxed it. r²SCAN in our DFT code at 500 eV (PAW, Γ point, dipole correction) then relaxed it for up to 12 steps, towards 0.12 eV/Å. Atoms tagged 0 stayed where the potentials put them, and those tagged 2 moved as one body. The undoped stacks' and crystalline oxides' values were calculated beforehand in our DFT code, with the same PAW files. A threshold shift is the vacuum step of a blank, which is the same stack with a layer of HfO₂, less this stack's. The learned potential is poor for open 4f shells, so it melted Y in place of Dy, and only the DFT relaxation tells the two apart. There Dy is trivalent, with its 4f electrons held in the core, so their levels are left out of the gap.", "check_against_measurements": "This method missed its check: for six elements, differences between mean shifts were 0.32 V off, where 0.25 was allowed and predicting no change gives 0.44. That supports a large change's direction, and not its size. The other quantities are unchecked. Measured with Dy alone, in other stacks: about −0.25 V from a 1 nm cap, of which an unknown share reached the interface (Van Elshocht et al., Journal of Vacuum Science and Technology B 27, 209, 2009). Measured with Ti alone, in other stacks: about +0.25 V for 1 nm of its oxide (Maeng et al., Applied Physics Letters 96, 082905, 2010).", "limits": "There is no silicon channel, gate metal or fixed charge, and the layer was put at the interface by hand. The potentials have no explicit long-range electrostatics. PET-MAD's energies favour large dipoles more than r²SCAN's do, so it probably exaggerates differences between layers. The slab's free faces can set its gap. The melt's height is fixed by an assumed volume for each oxide, which the added thickness mostly repeats.", "note": "This is one small glass. Its step scatters from glass to glass by 0.6 to 1.2 V, depending on the layer, so only the mean of many is a prediction. A state's shares are as our DFT code divides it among the atoms, and another division would give other shares.", "caution": "Some of these results are doubtful; see the notes after them.", "zero_of_the_shifts": "The blank only adds HfO₂ to HfO₂, which should shift nothing, yet its vacuum step lies 0.26 ± 0.05 V from that of the stack with no layer, for an unknown cause. So the zero of these shifts is unsure by about that much, and those from the blank were mostly more negative than the measured ones. This layer's mean shift is negative from the blank and positive from the stack with no layer, so the calculation doesn't show which way it moves a threshold.", "threshold_shift_of_all_cells_V": {"mean": -0.011, "standard_error": 0.064, "cells": 127, "mean_from_the_stack_with_no_layer": 0.257}, "r2SCAN": {"vacuum_step_hafnia_less_silica_eV": -1.549, "slab_gap_eV": 3.211, "highest_filled_state_shares": {"Si": 0.0, "O": 0.95, "Hf": 0.05, "Ti": 0.0, "Dy": 0.0}, "lowest_empty_state_shares": {"Si": 0.0, "O": 0.2, "Hf": 0.05, "Ti": 0.75, "Dy": 0.0}, "threshold_shift_V": -0.473, "largest_force_left_eV_per_angstrom": 0.099, "dopants": {"Dy": {"effective_coordination_number": 5.17, "oxygen_bond_angstrom": 2.214, "share_of_its_oxygens_on_Si": 0.33, "share_of_its_oxygens_on_Hf": 0.42}, "Ti": {"effective_coordination_number": 4.11, "oxygen_bond_angstrom": 1.858, "share_of_its_oxygens_on_Si": 0.32, "share_of_its_oxygens_on_Hf": 0.45}}, "Si_O_Si_bridges": 43, "oxygens_on_one_Si": 10, "O_O_bonds": 0}, "structure_from_the_learned_potentials": {"cell_angstrom": [10.5, 10.5, 29.0], "elements": "Si O Si O Si O Si Si O O O Si O Si O O O Si O O O O Si O Si O O O O Si O O O O O O Si Si Si Si Si O O O O O Si O O O O O O O O O Si O O O Si Si O O O Si O Si O O Si Si O O Hf Hf O O Hf O Hf O O O O Hf Hf O Hf O Hf O O Hf O O O O O Hf O Hf O O O O Hf O O O O Hf O O Hf O O Hf Hf O O Hf O Hf Hf O Hf O O O Hf O O O Hf O O O O O O Hf Hf O O O O O O Ti O O Dy Ti O Dy Ti Ti O O Ti Ti O O O O O", "tags": "01010000111111011111110110011001001011101000011110000010000101001101001012122112212112211222111221112121111122121111221112221212122122122212122211111111111111111111111", "positions_angstrom": [[3.743, 9.258, 7.261], [4.968, 4.223, 10.646], [0.996, 9.025, 6.419], [10.287, 1.08, 12.081], [5.669, 6.847, 7.427], [3.729, 0.395, 7.474], [1.188, 6.043, 6.1], [9.689, 3.949, 5.868], [7.543, 9.71, 12.203], [0.314, 6.14, 12.647], [7.277, 2.858, 15.265], [8.729, 1.228, 9.308], [2.333, 7.828, 12.822], [1.628, 4.202, 10.742], [6.398, 7.084, 8.852], [6.324, 8.247, 14.04], [4.437, 1.661, 11.112], [7.089, 9.625, 13.736], [0.844, 3.33, 11.856], [10.172, 9.1, 11.862], [5.535, 6.256, 12.446], [6.763, 0.377, 16.88], [3.985, 4.706, 6.221], [8.818, 10.286, 10.014], [0.705, 10.353, 11.619], [5.349, 4.508, 5.296], [6.988, 3.467, 7.129], [9.013, 2.435, 10.399], [1.439, 10.199, 10.182], [10.188, 5.199, 8.534], [9.614, 4.097, 7.496], [1.965, 10.373, 12.662], [8.946, 6.193, 8.819], [3.477, 3.138, 6.46], [2.397, 5.487, 11.367], [4.702, 2.614, 8.541], [6.021, 4.932, 11.618], [5.685, 6.73, 14.001], [4.238, 2.873, 10.086], [4.295, 1.884, 7.157], [9.877, 2.616, 11.806], [2.595, 9.152, 6.112], [4.532, 5.652, 7.472], [8.241, 4.316, 5.163], [0.747, 9.041, 8.03], [2.653, 3.278, 9.939], [1.54, 6.812, 11.808], [8.2, 7.795, 10.654], [0.344, 4.646, 9.862], [8.18, 1.117, 6.125], [0.695, 7.567, 5.753], [9.844, 1.242, 8.134], [0.072, 10.287, 5.931], [0.232, 5.026, 5.282], [1.364, 7.602, 10.358], [2.716, 5.594, 5.696], [6.854, 4.629, 5.978], [5.634, 1.477, 6.344], [7.288, 1.22, 8.536], [9.118, 5.95, 17.919], [9.772, 1.103, 6.483], [8.681, 9.205, 11.188], [5.046, 8.304, 6.924], [3.22, 8.6, 8.654], [7.281, 5.372, 10.69], [7.682, 6.598, 9.725], [6.85, 6.189, 6.488], [1.714, 8.817, 9.322], [0.929, 5.877, 7.711], [10.278, 2.436, 5.684], [2.065, 9.128, 13.75], [7.044, 1.832, 7.04], [8.758, 7.897, 16.163], [3.038, 3.021, 21.824], [5.405, 4.75, 18.581], [1.789, 6.513, 23.41], [5.892, 4.768, 23.834], [3.328, 9.769, 14.566], [2.78, 9.952, 19.814], [0.642, 4.764, 23.837], [1.789, 3.016, 23.41], [4.093, 1.287, 20.214], [8.287, 3.015, 21.825], [6.888, 4.944, 19.952], [9.114, 3.352, 13.031], [9.701, 8.264, 22.306], [7.039, 3.016, 23.411], [6.56, 6.433, 17.636], [2.723, 2.923, 19.716], [0.644, 8.264, 23.831], [4.451, 8.268, 22.306], [5.566, 10.017, 22.021], [4.159, 4.83, 20.225], [2.975, 6.402, 16.256], [4.087, 6.379, 18.216], [0.644, 1.266, 23.833], [8.286, 6.519, 21.824], [9.518, 1.286, 20.09], [3.669, 4.53, 16.215], [5.135, 8.135, 18.273], [3.085, 4.769, 23.783], [8.138, 6.565, 19.637], [0.315, 6.512, 22.021], [3.601, 2.73, 14.038], [4.295, 8.184, 20.094], [1.561, 6.114, 17.902], [8.285, 9.965, 19.697], [9.278, 8.18, 20.237], [0.317, 3.016, 22.02], [3.035, 10.015, 21.823], [1.757, 8.287, 19.732], [9.702, 4.764, 22.307], [9.376, 3.054, 18.222], [6.943, 8.488, 19.17], [0.038, 1.365, 18.218], [4.089, 3.193, 18.35], [8.336, 1.269, 23.782], [1.788, 10.014, 23.408], [9.937, 9.579, 16.087], [1.583, 4.689, 20.028], [3.66, 8.299, 16.717], [9.702, 1.266, 22.307], [5.893, 1.266, 23.836], [7.037, 6.517, 23.409], [7.983, 3.002, 19.672], [3.086, 8.266, 23.781], [2.63, 6.474, 19.719], [3.086, 1.268, 23.776], [1.618, 1.066, 19.551], [8.333, 4.767, 23.779], [4.451, 4.767, 22.307], [9.444, 4.854, 20.159], [8.337, 8.266, 23.783], [8.286, 10.018, 21.825], [0.229, 4.681, 18.5], [5.565, 3.016, 22.022], [3.036, 6.516, 21.824], [5.894, 8.269, 23.833], [9.546, 9.971, 18.139], [0.313, 10.015, 22.021], [4.125, 10.026, 18.227], [4.454, 1.266, 22.305], [7.04, 10.016, 23.412], [5.565, 6.518, 22.019], [0.785, 9.064, 14.705], [9.167, 5.146, 15.166], [6.223, 0.46, 14.079], [1.38, 3.024, 17.981], [1.342, 10.367, 17.0], [0.357, 5.15, 14.292], [9.484, 1.084, 16.218], [7.037, 1.132, 19.68], [4.238, 1.009, 13.114], [8.098, 6.32, 16.357], [1.296, 6.337, 15.182], [5.357, 1.43, 18.246], [2.87, 3.058, 15.594], [7.744, 4.087, 14.106], [6.837, 5.805, 14.779], [1.223, 3.678, 14.957], [7.658, 1.076, 15.592], [3.06, 10.13, 16.46], [8.396, 9.959, 14.672], [4.3, 6.686, 14.758], [6.514, 3.912, 12.779], [6.657, 3.236, 18.13], [3.62, 1.354, 16.37]]}, "structure_after_r2SCAN": {"cell_angstrom": [10.5, 10.5, 29.0], "elements": "Si O Si O Si O Si Si O O O Si O Si O O O Si O O O O Si O Si O O O O Si O O O O O O Si Si Si Si Si O O O O O Si O O O O O O O O O Si O O O Si Si O O O Si O Si O O Si Si O O Hf Hf O O Hf O Hf O O O O Hf Hf O Hf O Hf O O Hf O O O O O Hf O Hf O O O O Hf O O O O Hf O O Hf O O Hf Hf O O Hf O Hf Hf O Hf O O O Hf O O O Hf O O O O O O Hf Hf O O O O O O Ti O O Dy Ti O Dy Ti Ti O O Ti Ti O O O O O", "tags": "01010000111111011111110110011001001011101000011110000010000101001101001012122112212112211222111221112121111122121111221112221212122122122212122211111111111111111111111", "positions_angstrom": [[3.743, 9.258, 7.261], [4.908, 4.114, 10.673], [0.996, 9.025, 6.419], [10.26, 0.974, 12.119], [5.669, 6.847, 7.427], [3.729, 0.395, 7.474], [1.188, 6.043, 6.1], [9.689, 3.949, 5.868], [7.499, 9.651, 12.155], [0.32, 6.015, 12.599], [7.316, 2.719, 15.196], [8.725, 1.162, 9.299], [2.34, 7.704, 12.739], [1.615, 4.11, 10.683], [6.398, 7.084, 8.852], [6.251, 8.126, 13.975], [4.354, 1.547, 11.074], [7.031, 9.497, 13.678], [0.88, 3.189, 11.789], [10.133, 9.007, 11.833], [5.572, 6.151, 12.354], [6.757, 0.206, 16.808], [3.985, 4.706, 6.221], [8.791, 10.192, 9.964], [0.67, 10.256, 11.624], [5.349, 4.508, 5.296], [6.988, 3.467, 7.129], [9.018, 2.34, 10.411], [1.419, 10.133, 10.196], [10.188, 5.199, 8.534], [9.614, 4.097, 7.496], [1.938, 10.255, 12.658], [8.946, 6.193, 8.819], [3.477, 3.138, 6.46], [2.399, 5.385, 11.307], [4.702, 2.614, 8.541], [6.035, 4.811, 11.553], [5.672, 6.585, 13.919], [4.191, 2.786, 10.074], [4.295, 1.884, 7.157], [9.901, 2.512, 11.793], [2.595, 9.152, 6.112], [4.532, 5.652, 7.472], [8.241, 4.316, 5.163], [0.747, 9.041, 8.03], [2.619, 3.195, 9.852], [1.529, 6.698, 11.738], [8.153, 7.682, 10.719], [0.317, 4.606, 9.857], [8.18, 1.117, 6.125], [0.695, 7.567, 5.753], [9.844, 1.242, 8.134], [0.072, 10.287, 5.931], [0.232, 5.026, 5.282], [1.349, 7.522, 10.306], [2.716, 5.594, 5.696], [6.854, 4.629, 5.978], [5.634, 1.477, 6.344], [7.288, 1.22, 8.536], [9.073, 5.714, 17.843], [9.772, 1.103, 6.483], [8.644, 9.125, 11.156], [5.046, 8.304, 6.924], [3.22, 8.6, 8.654], [7.251, 5.236, 10.566], [7.661, 6.537, 9.713], [6.85, 6.189, 6.488], [1.708, 8.773, 9.314], [0.929, 5.877, 7.711], [10.278, 2.436, 5.684], [2.043, 8.968, 13.695], [7.044, 1.832, 7.04], [8.688, 7.719, 16.123], [2.912, 2.741, 21.735], [5.297, 4.468, 18.45], [1.664, 6.233, 23.322], [5.767, 4.487, 23.745], [3.322, 9.558, 14.507], [2.674, 9.679, 19.723], [0.517, 4.484, 23.748], [1.664, 2.735, 23.321], [3.99, 1.001, 20.129], [8.162, 2.734, 21.736], [6.77, 4.679, 19.839], [9.18, 3.279, 13.016], [9.575, 7.983, 22.217], [6.914, 2.735, 23.322], [6.522, 6.185, 17.554], [2.626, 2.647, 19.638], [0.519, 7.984, 23.742], [4.326, 7.987, 22.217], [5.441, 9.737, 21.932], [4.051, 4.55, 20.116], [2.983, 6.144, 16.164], [4.03, 6.143, 18.144], [0.519, 0.986, 23.744], [8.161, 6.238, 21.735], [9.42, 1.017, 20.009], [3.83, 4.311, 16.22], [5.051, 7.892, 18.215], [2.96, 4.489, 23.694], [8.041, 6.285, 19.55], [0.19, 6.232, 21.932], [3.644, 2.586, 14.024], [4.203, 7.94, 20.025], [1.538, 5.776, 17.788], [8.202, 9.703, 19.609], [9.166, 7.906, 20.142], [0.192, 2.736, 21.931], [2.91, 9.734, 21.734], [1.68, 7.999, 19.6], [9.576, 4.483, 22.218], [9.29, 2.794, 18.145], [6.849, 8.258, 19.07], [-0.044, 1.113, 18.158], [3.993, 2.89, 18.275], [8.211, 0.989, 23.693], [1.662, 9.734, 23.319], [9.889, 9.375, 16.009], [1.467, 4.42, 19.957], [3.611, 8.036, 16.619], [9.576, 0.986, 22.218], [5.768, 0.985, 23.747], [6.912, 6.236, 23.32], [7.883, 2.748, 19.582], [2.961, 7.985, 23.692], [2.544, 6.187, 19.624], [2.96, 0.987, 23.687], [1.518, 0.799, 19.496], [8.208, 4.486, 23.69], [4.326, 4.487, 22.218], [9.328, 4.582, 20.068], [8.211, 7.986, 23.694], [8.16, 9.737, 21.736], [0.15, 4.41, 18.416], [5.44, 2.736, 21.933], [2.911, 6.236, 21.735], [5.769, 7.988, 23.744], [9.465, 9.734, 18.047], [0.188, 9.734, 21.932], [4.04, 9.762, 18.141], [4.328, 0.985, 22.216], [6.914, 9.736, 23.323], [5.44, 6.238, 21.93], [0.742, 8.909, 14.617], [9.188, 5.01, 15.108], [6.172, 0.327, 14.038], [1.303, 2.756, 17.908], [1.295, 10.102, 16.958], [0.385, 5.047, 14.259], [9.48, 0.878, 16.137], [6.944, 0.872, 19.618], [4.198, 0.845, 13.064], [8.054, 6.133, 16.303], [1.291, 6.282, 15.11], [5.284, 1.148, 18.197], [2.929, 2.882, 15.587], [7.772, 3.966, 14.049], [6.845, 5.679, 14.683], [1.318, 3.613, 14.966], [7.651, 0.925, 15.535], [3.005, 9.886, 16.394], [8.343, 9.78, 14.617], [4.274, 6.447, 14.643], [6.574, 3.795, 12.695], [6.566, 2.959, 18.038], [3.562, 1.114, 16.298]]}, "notes_on_the_results": {"known_limit": "Where our DFT code holds a lanthanide's 4f shell in the core, it uses pslibrary's PAW files with an added f projector. That projector was set by agreement with VASP, so a repeat in VASP isn't wholly independent. "}, "run_times": ["melt and quench of 2 cells with the learned potential PET-MAD, 64 runs (167 atoms): 2,048 to 5,146 s each on 4 vCPUs (AMD EPYC, Intel Xeon).", "r²SCAN relaxation in our DFT code, 127 runs (167 atoms): 100 to 1,174 s each on 16 vCPUs (AMD EPYC, Intel Xeon).", "HSE06 single point in our DFT code, 4 runs (167 atoms): 507 to 1,115 s each on 16 vCPUs (AMD EPYC, Intel Xeon)."]}